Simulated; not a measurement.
{"material": "amorphous SiO₂/largely crystalline HfO₂ with an oxide layer of 50% Gd and 50% Ge", "family": "dipole layers between amorphous silica and largely crystalline hafnia", "design": {"dopant": "Ge", "codopant": "Gd", "share": 50}, "added_cations_1e14_per_cm2": {"Gd": 3.63, "Ge": 3.63}, "method": "Learned potentials made this structure. NEP89 quenched the two films, and PET-MAD relaxed them, and then, with every mass set to 25 u, melted the middle of the stack at 5000 K, held it at 3200 K for 4.5 ps, cooled it to 1400 K in 9 ps and then to 100 K, and relaxed it. r²SCAN in VASP at 420 eV (PAW, Γ point, dipole correction) then relaxed it for up to 12 steps, towards 0.12 eV/Å. Atoms tagged 0 stayed where the potentials put them, and those tagged 2 moved as one body. A threshold shift is the vacuum step of a blank, which is the same stack with a layer of HfO₂, less this stack's. The learned potential is poor for open 4f shells, so it melted Y in place of Gd, and only the DFT relaxation tells the two apart. There Gd is trivalent, with its 4f electrons held in the core, so their levels are left out of the gap. Our DFT code has no PAW file of Eu, Gd or Yb with 4f in the core, so VASP calculated these cells. The undoped ones are our DFT code's.", "check_against_measurements": "This method missed its check: for six elements, differences between mean shifts were 0.32 V off, where 0.25 was allowed and predicting no change gives 0.44. That supports a large change's direction, and not its size. The other quantities are unchecked. Measured with Gd alone, in other stacks: about −0.35 V from a cap of unknown dose, though +0.11 V without the gate's silicon overlayer (Caraveo-Frescas et al., Applied Physics Letters, 2012). No measured shift was compared for Ge.", "limits": "There is no silicon channel, gate metal or fixed charge, and the layer was put at the interface by hand. The potentials have no explicit long-range electrostatics. PET-MAD's energies favour large dipoles more than r²SCAN's do, so it probably exaggerates differences between layers. The slab's free faces can set its gap. The melt's height is fixed by an assumed volume for each oxide, which the added thickness mostly repeats.", "note": "This is one small glass. Its step scatters from glass to glass by 0.6 to 1.2 V, depending on the layer, so only the mean of many is a prediction. A state's shares are of its weight inside VASP's PAW spheres, and another division would give other shares.", "zero_of_the_shifts": "The blank only adds HfO₂ to HfO₂, which should shift nothing, yet its vacuum step lies 0.26 ± 0.05 V from that of the stack with no layer, for an unknown cause. So the zero of these shifts is unsure by about that much, and those from the blank were mostly more negative than the measured ones.", "threshold_shift_of_all_cells_V": {"mean": -0.28, "standard_error": 0.069, "cells": 125, "mean_from_the_stack_with_no_layer": -0.024}, "r2SCAN": {"vacuum_step_hafnia_less_silica_eV": -1.073, "slab_gap_eV": 4.228, "highest_filled_state_shares": {"Si": 0.02, "O": 0.94, "Hf": 0.0, "Ge": 0.0, "Gd": 0.03}, "lowest_empty_state_shares": {"Si": 0.02, "O": 0.39, "Hf": 0.2, "Ge": 0.23, "Gd": 0.16}, "threshold_shift_V": -0.175, "largest_force_left_eV_per_angstrom": 0.117, "dopants": {"Gd": {"effective_coordination_number": 5.29, "oxygen_bond_angstrom": 2.32, "share_of_its_oxygens_on_Si": 0.39, "share_of_its_oxygens_on_Hf": 0.48}, "Ge": {"effective_coordination_number": 3.97, "oxygen_bond_angstrom": 1.763, "share_of_its_oxygens_on_Si": 0.25, "share_of_its_oxygens_on_Hf": 0.5}}, "Si_O_Si_bridges": 43, "oxygens_on_one_Si": 10, "O_O_bonds": 0}, "structure_from_the_learned_potentials": {"cell_angstrom": [10.5, 10.5, 29.0], "elements": "Si O O O O O O Si O Si O O Si O Si Si O O O O O O O Si O Si Si Si O Si O O Si O Si O O O Si Si O O O O O O Si Si O O O O O O Si Si O O O O O Si Si O O O O Si O Si O Si Hf O O Hf O O Hf Hf Hf O O Hf O O Hf O O O O O O Hf Hf O O Hf O O O O O O O O Hf O O Hf O O Hf Hf O O Hf O O O O O O Hf O Hf O O O Hf O O O Hf Hf Hf Hf O O O O O Hf Hf O O Ge O O O O O O O Ge O Ge Ge Gd Gd Gd O O Gd O O", "tags": "1110101010101110100110010101011000111110100101100001110011010011010000012111122211122211212122121112111211122212212212112221211112122121212122221111111111111111111111", "positions_angstrom": [[9.499, 4.258, 14.102], [2.333, 9.988, 11.256], [3.01, 6.887, 15.842], [4.388, 4.452, 6.037], [2.228, 7.484, 12.064], [7.135, 4.186, 5.97], [2.643, 1.939, 12.082], [8.097, 5.47, 6.346], [6.333, 2.561, 11.957], [2.338, 1.19, 5.782], [6.39, 1.118, 9.794], [5.652, 2.505, 7.415], [5.669, 6.322, 9.031], [7.134, 6.554, 9.68], [0.402, 2.544, 16.191], [0.326, 8.301, 8.407], [8.046, 8.204, 11.608], [5.387, 7.601, 8.015], [7.51, 8.94, 6.948], [7.439, 0.398, 12.22], [6.132, 5.06, 11.959], [2.685, 3.723, 7.75], [7.8, 0.941, 7.539], [2.815, 2.787, 10.726], [9.202, 10.196, 5.393], [6.175, 1.054, 11.389], [0.176, 9.542, 5.724], [4.535, 5.35, 11.644], [9.549, 5.746, 5.645], [3.177, 0.416, 12.243], [9.49, 6.188, 10.431], [5.148, 8.707, 5.753], [6.307, 1.23, 8.187], [0.181, 9.492, 7.339], [1.6, 8.549, 11.102], [8.336, 3.757, 13.042], [9.405, 8.411, 9.196], [4.61, 6.277, 10.254], [8.319, 5.455, 9.532], [5.132, 10.328, 6.01], [3.924, 5.743, 13.049], [1.743, 5.409, 5.81], [5.978, 4.854, 8.251], [3.639, 4.102, 11.059], [0.517, 6.892, 7.617], [3.538, 1.93, 9.495], [7.228, 3.912, 11.808], [0.481, 6.482, 6.043], [0.49, 7.967, 5.257], [2.345, 2.781, 5.324], [3.814, 0.568, 5.464], [3.086, 10.478, 16.414], [1.544, 8.35, 9.469], [2.176, 2.166, 18.345], [2.765, 4.144, 6.179], [6.256, 7.944, 6.685], [7.993, 4.08, 10.373], [4.286, 4.373, 16.294], [8.501, 5.274, 7.921], [4.782, 0.394, 11.892], [6.557, 0.323, 5.347], [7.849, 10.387, 6.278], [2.746, 0.85, 15.149], [10.5, 8.555, 11.53], [1.267, 0.123, 5.152], [1.4, 2.852, 9.816], [5.297, 0.058, 7.635], [2.272, 2.344, 8.495], [1.971, 1.234, 7.365], [5.749, 4.013, 6.861], [7.004, 6.656, 6.066], [9.332, 7.798, 10.691], [9.996, 2.232, 23.413], [9.9, 0.636, 19.785], [9.727, 9.254, 18.11], [3.166, 7.543, 18.606], [7.284, 2.138, 18.246], [3.598, 3.981, 23.839], [2.156, 7.48, 22.317], [4.747, 5.729, 23.405], [3.075, 3.991, 17.897], [4.656, 0.554, 19.872], [4.584, 7.464, 20.096], [9.994, 5.732, 23.421], [5.996, 5.73, 21.82], [6.038, 0.479, 23.787], [0.663, 2.291, 19.692], [1.859, 3.985, 20.206], [8.847, 7.483, 23.848], [7.094, 9.017, 14.107], [8.85, 0.488, 23.847], [1.9, 0.411, 20.158], [8.848, 3.98, 23.843], [4.745, 9.227, 23.411], [0.522, 9.26, 19.742], [0.746, 9.225, 21.836], [6.654, 2.897, 15.572], [0.603, 5.672, 19.708], [10.033, 2.114, 17.543], [0.789, 3.983, 23.786], [7.144, 7.57, 20.164], [4.449, 9.129, 18.181], [9.927, 3.987, 19.531], [3.274, 9.228, 22.023], [7.225, 5.876, 18.251], [1.864, 9.168, 18.251], [6.64, 9.002, 15.991], [8.526, 2.233, 22.024], [0.79, 0.482, 23.786], [7.412, 7.482, 22.314], [8.442, 0.176, 16.274], [3.598, 7.48, 23.838], [9.997, 9.231, 23.423], [5.776, 5.723, 19.682], [8.525, 9.234, 22.036], [3.27, 5.73, 22.022], [8.432, 0.464, 18.393], [0.753, 2.231, 21.83], [9.8, 6.031, 17.68], [4.58, 6.178, 18.0], [0.744, 5.735, 21.834], [3.277, 2.229, 22.029], [6.039, 3.987, 23.786], [5.814, 2.282, 19.649], [3.599, 0.478, 23.842], [5.747, 9.237, 19.759], [4.635, 1.992, 17.712], [3.756, 2.108, 15.036], [2.059, 5.737, 18.315], [7.412, 0.483, 22.319], [1.875, 7.504, 20.205], [8.524, 5.733, 22.033], [6.038, 7.476, 23.782], [8.423, 7.544, 18.535], [7.409, 3.983, 22.314], [3.211, 0.342, 18.409], [4.745, 2.23, 23.418], [9.888, 7.405, 19.904], [5.999, 2.236, 21.835], [7.066, 3.993, 20.135], [0.788, 7.482, 23.796], [5.999, 9.226, 21.829], [2.16, 3.98, 22.313], [2.162, 0.479, 22.315], [5.872, 0.382, 15.624], [0.322, 7.485, 15.186], [5.228, 2.03, 16.037], [8.768, 5.213, 15.251], [2.806, 10.493, 13.772], [7.106, 9.231, 18.129], [7.185, 0.388, 20.13], [1.392, 3.754, 16.469], [0.324, 4.922, 13.593], [9.478, 10.152, 13.793], [8.21, 9.399, 12.847], [5.783, 7.248, 15.82], [9.605, 6.555, 15.981], [4.519, 6.125, 16.18], [2.038, 6.351, 13.847], [10.301, 9.594, 15.798], [7.791, 1.376, 14.54], [9.708, 2.852, 15.02], [8.455, 7.873, 16.338], [8.348, 4.029, 18.048], [4.6, 3.97, 19.411], [1.111, 1.21, 15.469]]}, "structure_after_r2SCAN": {"cell_angstrom": [10.5, 10.5, 29.0], "elements": "Si O O O O O O Si O Si O O Si O Si Si O O O O O O O Si O Si Si Si O Si O O Si O Si O O O Si Si O O O O O O Si Si O O O O O O Si Si O O O O O Si Si O O O O Si O Si O Si Hf O O Hf O O Hf Hf Hf O O Hf O O Hf O O O O O O Hf Hf O O Hf O O O O O O O O Hf O O Hf O O Hf Hf O O Hf O O O O O O Hf O Hf O O O Hf O O O Hf Hf Hf Hf O O O O O Hf Hf O O Ge O O O O O O O Ge O Ge Ge Gd Gd Gd O O Gd O O", "tags": "1110101010101110100110010101011000111110100101100001110011010011010000012111122211122211212122121112111211122212212212112221211112122121212122221111111111111111111111", "positions_angstrom": [[9.509, 4.315, 13.959], [2.431, 9.923, 11.145], [3.009, 7.062, 15.765], [4.388, 4.452, 6.037], [2.513, 7.372, 11.849], [7.135, 4.186, 5.97], [2.728, 1.865, 12.02], [8.097, 5.47, 6.346], [6.412, 2.456, 12.044], [2.338, 1.19, 5.782], [6.38, 1.208, 9.766], [5.652, 2.505, 7.415], [5.673, 6.321, 9.037], [7.144, 6.543, 9.686], [0.433, 2.607, 15.972], [0.326, 8.301, 8.407], [8.22, 8.023, 11.733], [5.387, 7.601, 8.015], [7.51, 8.94, 6.948], [7.619, 0.32, 11.91], [6.094, 4.974, 11.92], [2.685, 3.723, 7.75], [7.8, 0.941, 7.539], [2.817, 2.804, 10.724], [9.202, 10.196, 5.393], [6.256, 0.997, 11.338], [0.176, 9.542, 5.724], [4.513, 5.372, 11.682], [9.549, 5.746, 5.645], [3.272, 0.344, 12.132], [9.518, 6.065, 10.408], [5.148, 8.707, 5.753], [6.307, 1.23, 8.187], [0.181, 9.492, 7.339], [1.766, 8.454, 10.989], [8.364, 3.803, 12.917], [9.461, 8.374, 9.284], [4.624, 6.256, 10.265], [8.298, 5.412, 9.519], [5.132, 10.328, 6.01], [4.029, 5.759, 13.155], [1.743, 5.409, 5.81], [5.978, 4.854, 8.251], [3.53, 4.161, 11.144], [0.517, 6.892, 7.617], [3.572, 1.994, 9.479], [7.206, 3.86, 11.758], [0.481, 6.482, 6.043], [0.49, 7.967, 5.257], [2.345, 2.781, 5.324], [3.814, 0.568, 5.464], [3.038, 10.612, 16.217], [1.614, 8.352, 9.37], [2.145, 2.24, 18.098], [2.765, 4.144, 6.179], [6.256, 7.944, 6.685], [7.919, 4.016, 10.299], [4.247, 4.46, 16.046], [8.501, 5.274, 7.921], [4.883, 0.301, 11.831], [6.557, 0.323, 5.347], [7.849, 10.387, 6.278], [2.768, 0.94, 14.914], [10.706, 8.32, 11.543], [1.267, 0.123, 5.152], [1.395, 2.818, 9.821], [5.297, 0.058, 7.635], [2.272, 2.344, 8.495], [1.971, 1.234, 7.365], [5.749, 4.013, 6.861], [7.004, 6.656, 6.066], [9.458, 7.66, 10.743], [9.932, 2.308, 23.107], [9.866, 0.712, 19.54], [9.652, 9.31, 17.919], [3.123, 7.619, 18.235], [7.26, 2.198, 18.002], [3.534, 4.057, 23.534], [2.091, 7.556, 22.012], [4.682, 5.805, 23.1], [3.042, 4.048, 17.672], [4.633, 0.639, 19.586], [4.525, 7.552, 19.776], [9.93, 5.808, 23.115], [5.932, 5.806, 21.515], [5.974, 0.555, 23.481], [0.59, 2.376, 19.394], [1.798, 4.056, 19.908], [8.782, 7.559, 23.542], [7.064, 9.351, 13.963], [8.785, 0.564, 23.542], [1.864, 0.453, 19.87], [8.783, 4.056, 23.537], [4.68, 9.303, 23.105], [0.496, 9.31, 19.468], [0.681, 9.301, 21.53], [6.688, 3.047, 15.401], [0.561, 5.749, 19.403], [10.088, 2.094, 17.3], [0.725, 4.059, 23.48], [7.082, 7.636, 19.887], [4.406, 9.228, 17.884], [9.897, 4.063, 19.153], [3.209, 9.304, 21.718], [7.218, 5.949, 17.98], [1.784, 9.248, 17.919], [6.569, 9.136, 15.826], [8.461, 2.309, 21.718], [0.725, 0.558, 23.48], [7.347, 7.558, 22.008], [8.429, 0.235, 16.095], [3.533, 7.556, 23.532], [9.932, 9.307, 23.117], [5.744, 5.814, 19.392], [8.46, 9.31, 21.731], [3.206, 5.806, 21.716], [8.383, 0.526, 18.186], [0.688, 2.307, 21.524], [9.809, 6.171, 17.441], [4.629, 6.298, 17.71], [0.68, 5.811, 21.528], [3.212, 2.305, 21.723], [5.974, 4.063, 23.48], [5.782, 2.388, 19.376], [3.534, 0.554, 23.536], [5.674, 9.303, 19.48], [4.581, 2.151, 17.483], [3.769, 2.199, 14.756], [2.068, 5.799, 18.066], [7.348, 0.559, 22.014], [1.835, 7.598, 19.877], [8.459, 5.809, 21.727], [5.973, 7.552, 23.476], [8.384, 7.611, 18.306], [7.345, 4.059, 22.008], [3.168, 0.432, 18.179], [4.68, 2.306, 23.112], [9.838, 7.46, 19.668], [5.934, 2.312, 21.53], [7.008, 4.072, 19.846], [0.724, 7.558, 23.49], [5.935, 9.302, 21.523], [2.096, 4.056, 22.007], [2.097, 0.555, 22.009], [5.848, 0.544, 15.497], [0.313, 7.595, 14.985], [5.208, 2.225, 15.819], [8.762, 5.283, 15.085], [2.883, 10.428, 13.651], [7.06, 9.295, 17.895], [7.138, 0.451, 19.869], [1.38, 3.852, 16.247], [0.335, 4.972, 13.439], [9.586, 10.174, 13.664], [8.311, 9.412, 12.765], [5.762, 7.376, 15.487], [9.564, 6.686, 15.753], [4.537, 6.216, 15.901], [2.035, 6.42, 13.746], [10.404, 9.712, 15.711], [7.763, 1.402, 14.35], [9.687, 2.927, 14.88], [8.394, 7.97, 16.103], [8.301, 4.093, 17.605], [4.56, 4.082, 19.157], [1.144, 1.34, 15.158]]}, "run_times": ["melt and quench of 2 cells with the learned potential PET-MAD, 64 runs (166 atoms): 2,104 to 4,694 s each on 4 vCPUs (AMD EPYC, Intel Xeon).", "r²SCAN relaxation in VASP, 128 runs (166 atoms): 551 to 18,823 s each on 16 vCPUs (AMD EPYC, Intel Xeon).", "HSE06 single point in VASP, 4 runs (166 atoms): 1,430 to 2,333 s each on 16 vCPUs (AMD EPYC, Intel Xeon)."]}